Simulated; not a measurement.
{"series": "H2* + Cl* → HCl* + H* on RhAl(110)", "what_changes": "the layer that covers the face", "about": "These values are gathered from the members' own records, and the series may have further members that aren't given here. A pair of members is compared in the methods that have both. The methods disagree on it if two put it in opposite orders, each by more than any stated margin, and it's otherwise too close to tell if one is within that margin. Signs are counted likewise. A percentage is null where the mean size is within the margin. Agreement between methods doesn't show that they're right.", "quantities": [{"quantity": "the top above the reactants, in eV", "methods_and_checks": ["Plane-wave PAW DFT. rev-vdW-DF2 made the structures and vibrations, from starts that learned potentials proposed, and r²SCAN+rVV10, optB88-vdW and RPBE are single points on those structures. optB88-vdW is close kin to rev-vdW-DF2, so their agreement shows little. RPBE has no dispersion, so it binds large fragments too weakly, to the slab and to each other. A star marks what is adsorbed. Energies are electronic, with no zero-point energy unless they say so. PET-MAD ran with D3 dispersion. A covered cell keeps its whole layer, and no barrier to getting through that is counted. Against 15 barriers of small molecules on Ru, Rh, Ir and NiAl, derived from measurements (three are those of functionals that match molecular beams, one of them RPBE), the mean absolute error was 0.41 eV (46% of the mean size) in rev-vdW-DF2, 0.50 (55%) in r²SCAN+rVV10, 0.35 (39%) in optB88-vdW and 0.16 (18%) in RPBE. On average rev-vdW-DF2 put the 7 from the gas 0.56 eV (77%) too low, the 5 splittings on the surface 0.29 eV (31%) too low and the 3 recombinations 0.28 eV (22%) too high. In rev-vdW-DF2, 29 differences between them of over 0.2 eV (0.87 on average) were 58% off, and 86% had the right sign. So rev-vdW-DF2 missed our pass mark (0.2 eV and 25%, with differences under 50% off and 85% right in sign). RPBE met it. Trends between faces are barely tested. No measured case had a halogen, a precursor or a large ligand, or was on Mo or a silicide. That check is of clean faces. Among spectators only two values were checked, water's binding among O on Ru and CO's barrier to burning among O on Rh (with 0.44 of a layer, against the measured 0.5), and the mean absolute error was 0.18 eV (20% of the mean size) in rev-vdW-DF2, 0.33 (37%) in r²SCAN+rVV10, 0.18 (21%) in optB88-vdW and 0.27 (30%) in RPBE. These are too few for a pass."], "members": [{"member": "none", "r²SCAN+rVV10": 1.51, "optB88-vdW": 1.3, "RPBE": 1.22}, {"member": "Cl*, 7 in the cell, or 6.9 a nm²", "note": "Its own record lists doubts.", "rev-vdW-DF2": 1.01, "r²SCAN+rVV10": 1.01, "optB88-vdW": 1.04, "RPBE": 1.02}]}]}